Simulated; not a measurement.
{"material": "amorphous SiO₂/largely crystalline HfO₂ with an oxide layer of 50% La and 50% Na, at 10.9×10¹⁴ cations/cm²", "family": "thinner and thicker dipole layers between amorphous silica and largely crystalline hafnia", "design": {"dopant": "Na", "codopant": "La", "share": 50, "cations": 12}, "added_cations_1e14_per_cm2": {"La": 5.44, "Na": 5.44}, "method": "Learned potentials made this structure. NEP89 quenched the two films, and PET-MAD relaxed them, and then, with every mass set to 25 u, melted the middle of the stack at 5000 K, held it at 3200 K for 4.5 ps, cooled it to 1400 K in 9 ps and then to 100 K, and relaxed it. r²SCAN at 500 eV (PAW, Γ point, dipole correction) then relaxed it for up to 12 steps, towards 0.12 eV/Å. Atoms tagged 0 stayed where the potentials put them, and those tagged 2 moved as one body. The undoped stacks' and crystalline oxides' values were calculated beforehand in the DFT code, with the same PAW files. A threshold shift is the vacuum step of a blank, which is the same stack with a layer of HfO₂, less this stack's. The blank's layer has as many cations as this one. What HSE06 adds to the blank is taken from a blank with eight. No cell was tested for whether bonds still join the silica to the hafnia.", "check_against_measurements": "At this dose the method failed its check. With La, Al and Y, mean shifts from the blank were 0.37 V off, where predicting no shift gives 0.29, though the three came out in the measured order. From the stack with no layer, which wasn't the check's zero, they were 0.20 V off. The measured values were interpolated or scaled from other doses, and the other elements and quantities are unchecked at this one. Measured with La alone, in other stacks: −55 mV for each 10¹⁴/cm² (Suarez-Segovia et al., IEEE Electron Device Letters), and −0.35 V from a cap of unknown dose (Sato et al., VLSI Symposium 2008). No measured shift was compared for Na.", "limits": "There is no silicon channel, gate metal or fixed charge, and the layer was put at the interface by hand. The potentials have no explicit long-range electrostatics. PET-MAD's energies favour large dipoles more than r²SCAN's do, so it probably exaggerates differences between layers. The slab's free faces can set its gap. The melt's height is fixed by an assumed volume for each oxide, which the added thickness mostly repeats.", "note": "This is one small glass. Its step scatters from glass to glass by 0.6 to 1.2 V, depending on the layer, so only the mean of many is a prediction. A state's shares are as the DFT code divides it among the atoms, and another division would give other shares.", "zero_of_the_shifts": "The blank only adds HfO₂ to HfO₂, which should shift nothing, yet its vacuum step lies 0.41 ± 0.05 V from that of the stack with no layer, for an unknown cause. So the zero of these shifts is unsure by about that much, and those from the blank were mostly more negative than the measured ones.", "threshold_shift_of_all_cells_V": {"mean": -1.613, "standard_error": 0.081, "cells": 126, "mean_from_the_stack_with_no_layer": -1.198}, "r2SCAN": {"vacuum_step_hafnia_less_silica_eV": 0.584, "slab_gap_eV": 3.329, "highest_filled_state_shares": {"Si": 0.01, "O": 0.93, "Hf": 0.02, "Na": 0.01, "La": 0.03}, "lowest_empty_state_shares": {"Si": 0.3, "O": 0.65, "Hf": 0.0, "Na": 0.05, "La": 0.0}, "threshold_shift_V": -2.208, "largest_force_left_eV_per_angstrom": 0.12, "dopants": {"La": {"effective_coordination_number": 5.91, "oxygen_bond_angstrom": 2.421, "share_of_its_oxygens_on_Si": 0.54, "share_of_its_oxygens_on_Hf": 0.46}, "Na": {"effective_coordination_number": 4.7, "oxygen_bond_angstrom": 2.429, "share_of_its_oxygens_on_Si": 0.78, "share_of_its_oxygens_on_Hf": 0.31}}, "Si_O_Si_bridges": 39, "oxygens_on_one_Si": 18, "O_O_bonds": 0}, "structure_from_the_learned_potentials": {"cell_angstrom": [10.5, 10.5, 30.0], "elements": "Si Si O O O O Si Si O Si Si Si O O Si O O O O O Si Si Si O Si Si O O Si Si O Si O O O O O Si Si O O O O O O O O O O O Si O Si O O O Si O O O Si O O O O O O O O Si Si O O O O O Hf Hf Hf O O O Hf O O O O O Hf O Hf O Hf O O O O Hf O O Hf O Hf Hf Hf O O Hf Hf O Hf O O O O O Hf O O O O O Hf Hf Hf O Hf O Hf O O O O O O Hf O O O O O Hf O Hf O Na O O Na Na O La O Na O O O La La O La La O O La Na O Na", "tags": "111011101000100000101010100111110001000011100110010010100101111001100101112111111212122221212121122212221112112222121112212121122211112222221121111111111111111111111111", "positions_angstrom": [[4.579, 2.159, 15.459], [8.049, 1.16, 9.234], [1.822, 5.649, 9.553], [2.651, 1.291, 7.239], [5.985, 3.112, 15.299], [8.298, 9.804, 12.118], [7.501, 2.452, 15.232], [8.625, 1.405, 6.13], [9.103, 7.236, 12.2], [2.862, 2.906, 7.17], [1.826, 6.92, 8.522], [10.411, 3.842, 6.08], [6.497, 7.96, 12.733], [6.499, 3.457, 7.403], [7.624, 4.631, 7.447], [4.256, 3.054, 6.248], [7.015, 5.874, 6.623], [8.949, 10.359, 5.707], [5.5, 8.162, 15.396], [7.37, 8.236, 5.581], [1.88, 8.722, 10.802], [3.783, 0.12, 7.277], [2.278, 4.092, 9.933], [3.461, 9.398, 6.246], [7.842, 8.308, 11.869], [7.291, 8.768, 8.788], [8.755, 1.414, 7.773], [10.39, 8.763, 14.164], [9.183, 1.136, 17.281], [7.611, 3.915, 10.33], [1.096, 3.897, 15.736], [6.509, 7.401, 14.336], [2.096, 7.242, 5.376], [6.136, 8.044, 7.898], [7.091, 1.838, 5.644], [3.006, 4.062, 11.329], [9.135, 4.276, 6.993], [0.604, 6.722, 5.864], [6.324, 7.329, 6.434], [3.176, 3.6, 8.628], [0.173, 2.093, 12.342], [1.008, 8.086, 11.941], [7.197, 2.418, 9.78], [7.843, 4.937, 9.011], [9.776, 2.42, 5.498], [7.596, 8.036, 10.212], [1.269, 8.183, 9.361], [1.421, 3.504, 6.663], [3.222, 7.095, 7.699], [9.158, 3.798, 10.905], [3.409, 7.758, 6.221], [8.639, 8.682, 7.829], [0.003, 7.547, 13.128], [4.869, 7.239, 5.712], [3.495, 8.518, 10.868], [10.0, 7.893, 5.599], [8.78, 8.806, 6.18], [2.004, 10.358, 10.632], [7.026, 10.352, 9.036], [0.569, 6.204, 13.784], [10.221, 2.544, 10.901], [8.041, 7.581, 14.752], [0.948, 3.061, 9.908], [5.224, 0.85, 7.052], [3.758, 9.966, 8.738], [10.196, 2.328, 17.615], [6.691, 4.484, 11.465], [0.204, 5.249, 5.243], [0.657, 6.54, 7.481], [3.723, 10.132, 10.385], [5.748, 2.313, 6.531], [9.448, 1.241, 10.139], [8.679, 4.694, 19.465], [5.821, 4.623, 18.837], [7.91, 2.479, 24.751], [8.983, 2.356, 20.663], [5.398, 9.544, 16.952], [4.837, 4.366, 20.538], [2.121, 5.838, 19.121], [8.572, 3.583, 14.893], [2.894, 5.864, 17.283], [2.661, 5.984, 24.745], [7.555, 9.402, 19.355], [10.352, 2.482, 24.694], [1.071, 9.504, 21.107], [7.912, 5.978, 24.746], [2.654, 9.483, 24.749], [10.306, 7.735, 22.738], [9.057, 7.731, 24.324], [7.503, 1.241, 14.187], [6.47, 9.479, 23.224], [1.001, 2.426, 21.053], [9.058, 0.728, 24.326], [1.313, 7.796, 19.158], [7.583, 4.226, 22.935], [3.501, 5.268, 14.592], [9.051, 9.554, 20.806], [3.804, 0.73, 24.324], [5.056, 0.729, 22.74], [7.585, 0.727, 22.938], [10.176, 0.769, 20.523], [5.057, 7.728, 22.737], [3.804, 7.732, 24.321], [3.807, 4.231, 24.326], [10.187, 3.971, 20.617], [0.907, 0.388, 18.895], [3.658, 9.138, 17.816], [1.221, 5.984, 23.218], [1.724, 5.658, 15.479], [6.245, 5.998, 21.082], [6.47, 5.978, 23.223], [7.584, 7.73, 22.936], [5.056, 4.229, 22.741], [10.308, 0.73, 22.738], [3.371, 1.014, 19.475], [10.353, 5.983, 24.691], [4.975, 7.753, 20.697], [5.967, 0.205, 18.868], [3.167, 4.012, 19.603], [2.334, 7.734, 22.93], [2.336, 0.733, 22.933], [5.716, 2.512, 20.923], [6.47, 2.476, 23.224], [7.319, 6.052, 19.068], [1.218, 9.484, 23.219], [6.323, 9.472, 21.108], [4.948, 0.626, 20.544], [10.348, 9.484, 24.694], [1.221, 2.482, 23.221], [2.659, 2.483, 24.75], [9.692, 0.159, 16.109], [8.796, 7.586, 19.268], [8.8, 0.454, 18.726], [6.082, 7.797, 19.04], [5.095, 9.479, 24.692], [9.058, 4.227, 24.322], [5.101, 2.479, 24.698], [5.103, 5.983, 24.697], [7.906, 9.479, 24.757], [2.335, 4.232, 22.935], [3.664, 6.307, 20.402], [10.354, 7.901, 20.607], [10.307, 4.228, 22.736], [2.389, 9.634, 19.285], [0.729, 4.409, 18.875], [5.797, 0.266, 13.012], [3.768, 9.337, 20.754], [4.999, 0.643, 15.859], [0.894, 0.747, 8.844], [9.582, 6.394, 9.938], [0.684, 5.978, 21.021], [9.5, 4.461, 16.927], [0.227, 6.425, 16.646], [8.317, 5.166, 13.325], [7.485, 5.914, 17.135], [3.959, 2.296, 13.984], [6.127, 5.829, 14.255], [9.321, 8.232, 16.435], [2.054, 2.494, 18.12], [4.725, 0.538, 11.109], [4.748, 4.301, 12.89], [5.085, 5.263, 16.453], [7.802, 1.956, 16.797], [7.368, 9.212, 17.295], [9.578, 0.417, 13.668], [7.276, 2.539, 19.146], [3.865, 2.961, 16.651], [1.803, 3.035, 13.604]]}, "structure_after_r2SCAN": {"cell_angstrom": [10.5, 10.5, 30.0], "elements": "Si Si O O O O Si Si O Si Si Si O O Si O O O O O Si Si Si O Si Si O O Si Si O Si O O O O O Si Si O O O O O O O O O O O Si O Si O O O Si O O O Si O O O O O O O O Si Si O O O O O Hf Hf Hf O O O Hf O O O O O Hf O Hf O Hf O O O O Hf O O Hf O Hf Hf Hf O O Hf Hf O Hf O O O O O Hf O O O O O Hf Hf Hf O Hf O Hf O O O O O O Hf O O O O O Hf O Hf O Na O O Na Na O La O Na O O O La La O La La O O La Na O Na", "tags": "111011101000100000101010100111110001000011100110010010100101111001100101112111111212122221212121122212221112112222121112212121122211112222221121111111111111111111111111", "positions_angstrom": [[4.392, 2.065, 15.26], [8.041, 1.155, 9.239], [1.787, 5.644, 9.53], [2.651, 1.291, 7.239], [5.782, 3.054, 15.044], [8.323, 9.791, 11.929], [7.311, 2.416, 15.004], [8.625, 1.405, 6.13], [9.033, 7.219, 12.105], [2.862, 2.906, 7.17], [1.826, 6.92, 8.522], [10.411, 3.842, 6.08], [6.446, 8.016, 12.648], [6.499, 3.457, 7.403], [7.624, 4.631, 7.447], [4.256, 3.054, 6.248], [7.015, 5.874, 6.623], [8.949, 10.359, 5.707], [5.357, 8.142, 15.2], [7.37, 8.236, 5.581], [1.885, 8.688, 10.784], [3.783, 0.12, 7.277], [2.216, 4.079, 9.891], [3.461, 9.398, 6.246], [7.8, 8.31, 11.788], [7.291, 8.768, 8.788], [8.755, 1.414, 7.773], [10.29, 8.763, 14.045], [8.941, 1.174, 17.106], [7.586, 3.906, 10.31], [0.923, 3.871, 15.618], [6.405, 7.361, 14.212], [2.096, 7.242, 5.376], [6.136, 8.044, 7.898], [7.091, 1.838, 5.644], [2.884, 4.027, 11.303], [9.135, 4.276, 6.993], [0.604, 6.722, 5.864], [6.324, 7.329, 6.434], [3.176, 3.6, 8.628], [0.16, 2.132, 12.289], [0.964, 8.028, 11.862], [7.18, 2.416, 9.75], [7.843, 4.937, 9.011], [9.776, 2.42, 5.498], [7.541, 7.97, 10.161], [1.284, 8.214, 9.311], [1.421, 3.504, 6.663], [3.222, 7.095, 7.699], [9.134, 3.805, 10.874], [3.409, 7.758, 6.221], [8.639, 8.682, 7.829], [-0.088, 7.532, 13.034], [4.869, 7.239, 5.712], [3.493, 8.433, 10.824], [10.0, 7.893, 5.599], [8.78, 8.806, 6.18], [2.055, 10.323, 10.668], [7.026, 10.352, 9.036], [0.443, 6.158, 13.639], [10.198, 2.559, 10.852], [7.944, 7.449, 14.651], [0.893, 3.057, 9.812], [5.224, 0.85, 7.052], [3.758, 9.966, 8.738], [9.901, 2.386, 17.508], [6.645, 4.496, 11.405], [0.204, 5.249, 5.243], [0.657, 6.54, 7.481], [3.757, 10.054, 10.395], [5.748, 2.313, 6.531], [9.443, 1.241, 10.121], [8.423, 4.731, 19.241], [5.565, 4.616, 18.607], [7.644, 2.497, 24.482], [8.722, 2.377, 20.434], [5.193, 9.489, 16.779], [4.565, 4.379, 20.295], [1.861, 5.868, 18.897], [8.386, 3.544, 14.669], [2.722, 5.877, 17.087], [2.394, 6.001, 24.476], [7.316, 9.404, 19.129], [10.086, 2.499, 24.425], [0.817, 9.528, 20.838], [7.646, 5.995, 24.478], [2.387, 9.5, 24.48], [10.04, 7.752, 22.469], [8.79, 7.748, 24.055], [7.352, 1.188, 13.982], [6.204, 9.496, 22.955], [0.745, 2.436, 20.766], [8.791, 0.746, 24.057], [1.04, 7.821, 18.888], [7.317, 4.243, 22.666], [3.31, 5.149, 14.415], [8.8, 9.561, 20.571], [3.538, 0.748, 24.055], [4.79, 0.746, 22.471], [7.319, 0.744, 22.669], [9.917, 0.791, 20.268], [4.79, 7.746, 22.468], [3.538, 7.749, 24.052], [3.54, 4.248, 24.057], [9.932, 3.983, 20.364], [0.641, 0.384, 18.617], [3.397, 9.122, 17.562], [0.954, 6.001, 22.949], [1.571, 5.621, 15.34], [5.988, 6.028, 20.812], [6.204, 5.995, 22.954], [7.318, 7.748, 22.667], [4.79, 4.247, 22.472], [10.041, 0.748, 22.47], [3.11, 1.023, 19.228], [10.087, 6.0, 24.422], [4.708, 7.773, 20.434], [5.708, 0.187, 18.604], [2.894, 4.032, 19.378], [2.068, 7.752, 22.661], [2.069, 0.751, 22.664], [5.448, 2.524, 20.66], [6.203, 2.494, 22.955], [7.055, 6.062, 18.84], [0.951, 9.501, 22.95], [6.063, 9.477, 20.845], [4.689, 0.638, 20.276], [10.082, 9.501, 24.425], [0.955, 2.5, 22.952], [2.393, 2.5, 24.481], [9.512, 0.226, 15.939], [8.541, 7.594, 19.025], [8.528, 0.472, 18.521], [5.803, 7.817, 18.75], [4.829, 9.496, 24.423], [8.791, 4.245, 24.053], [4.835, 2.496, 24.429], [4.836, 6.0, 24.428], [7.639, 9.497, 24.488], [2.069, 4.25, 22.666], [3.398, 6.327, 20.17], [10.105, 7.923, 20.354], [10.041, 4.246, 22.467], [2.135, 9.653, 19.025], [0.478, 4.445, 18.635], [5.547, 0.034, 13.154], [3.506, 9.348, 20.493], [4.859, 0.553, 15.61], [0.913, 0.683, 8.897], [9.578, 6.308, 9.997], [0.444, 6.0, 20.764], [9.26, 4.491, 16.723], [0.045, 6.413, 16.46], [8.216, 5.224, 13.244], [7.218, 5.864, 16.919], [3.762, 2.179, 13.793], [5.964, 5.81, 14.07], [9.209, 8.284, 16.306], [1.802, 2.513, 17.894], [4.812, 0.405, 11.106], [4.682, 4.192, 12.783], [4.892, 5.185, 16.277], [7.562, 1.961, 16.583], [7.189, 9.203, 17.07], [9.48, 0.456, 13.528], [7.022, 2.571, 18.919], [3.694, 2.85, 16.468], [1.73, 3.106, 13.512]]}, "run_times": ["melt and quench of 2 cells with the learned potential PET-MAD, 64 runs (168 atoms): 3,001 to 10,819 s each on 4 vCPUs (AMD EPYC, Intel Xeon).", "r²SCAN relaxation, 126 runs (168 atoms): 140 to 1,086 s each on 16 vCPUs (AMD EPYC, Intel Xeon).", "HSE06 single point, 4 runs (168 atoms): 629 to 934 s each on 16 vCPUs (AMD EPYC, Intel Xeon)."]}